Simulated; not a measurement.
{"formula": "C11H11NO4", "space_group": "P2_1", "property": "Bader charges", "method": {"name": "r²SCAN+rVV10, with Bader's analysis of the density", "program": "our DFT code", "known_error": "In our tests on over 100 crystals, our DFT code's and VASP's mean charges of an element differed by 0.01 e in the median, and by about 0.3 e at most, in perchlorates, where our DFT code's match a calculation with all the electrons."}, "notes": ["Sites are numbered by element in the order of the structure's list, and are given only where an element's atoms differ by 0.05 e or more.", "A Bader charge is not an oxidation state: in a salt it's usually smaller, and in an alloy it also counts how the atoms share the space.", "Our own script averages the atoms' charges, and gives any maximum of the density on a bond between two like atoms of a non-metal or metalloid to those atoms.", "The remaining notes are on the crystal's structure and ground state.", "In a crystal of molecules, the gap in r²SCAN+rVV10 was typically 35 to 45% narrower than by G₀W₀ in our tests."], "values": {"mean_charges_e": {"C": 0.44, "H": 0.12, "O": -1.19, "N": -1.31}, "charges_of_unlike_sites_e": {"C1": 2.14, "C2": 0.47, "C3": 0.38, "C4": 1.68, "C5": -0.04, "C6": 0.38, "C7": -0.05, "C8": -0.04, "C9": -0.05, "C10": -0.04, "C11": -0.04, "H1": 0.11, "H2": 0.53, "H3": 0.11, "H4": 0.06, "H5": 0.06, "H6": 0.09, "H7": 0.05, "H8": 0.06, "H9": 0.05, "H10": 0.09, "H11": 0.06, "O1": -1.11, "O2": -1.28, "O3": -1.16, "O4": -1.22}, "mean_basin_volumes_Å3": {"C": 9.0, "H": 5.8, "O": 16.3, "N": 13.3}}, "structure": {"cell": {"a": 8.059, "b": 5.922, "c": 10.663, "beta": 107.33}, "sites": [["C", "2a", 0.0227, 0, 0.3275], ["C", "2a", 0.0277, 0.2263, 0.159], ["C", "2a", 0.1124, 0.3584, 0.2872], ["C", "2a", 0.1603, 0.7954, 0.9058], ["C", "2a", 0.3059, 0.3915, 0.3132], ["C", "2a", 0.3417, 0.1009, -0.0011], ["C", "2a", 0.3633, 0.593, 0.2723], ["C", "2a", 0.3417, 0.9579, 0.657], ["C", "2a", 0.4264, 0.2239, 0.3701], ["C", "2a", 0.398, 0.7569, 0.6158], ["C", "2a", 0.461, 0.1267, 0.7122], ["H", "2a", 0.05, 0.5224, 0.2846], ["H", "2a", 0.0599, 0.2518, 0.4691], ["H", "2a", 0.1, 0.2402, 0.0881], ["H", "2a", 0.2051, 0.9851, 0.6452], ["H", "2a", 0.2694, 0.7237, 0.2286], ["H", "2a", 0.3282, 0.2835, -0.0069], ["H", "2a", 0.3049, 0.6258, 0.5716], ["H", "2a", 0.3845, 0.0681, 0.4049], ["H", "2a", 0.3886, 0.044, 0.1006], ["H", "2a", 0.4289, 0.0428, 0.9455], ["H", "2a", 0.4163, 0.2843, 0.7428], ["O", "2a", 0.0287, 0.9963, 0.2005], ["O", "2a", 0.0149, 0.3315, 0.621], ["O", "2a", 0.1685, 0.0126, 0.9379], ["O", "2a", 0.2828, 0.6693, 0.9244], ["N", "2a", 0.0649, 0.2068, 0.3779]], "relaxed_in": "r²SCAN+rVV10", "starting_structure": "a measured one from the Crystallography Open Database"}, "ground_state": {"method": "r²SCAN+rVV10", "program": "our DFT code", "energy_above_hull_meV_per_atom": 205, "magnetic_order": "none"}, "notes_on_the_results": {"notes": ["The remaining notes are on the crystal's structure and ground state.", "Its volume ends 5% smaller than in the measured structure from which it began. The calculation leaves out thermal and zero-point expansion."]}, "run_times": {"this_property": ["Our DFT code, r²SCAN+rVV10 single point with Bader charges (54 atoms, 96 k-points): 61 s on 16 vCPUs (Intel Xeon)."]}}